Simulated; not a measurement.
{"formula": "Ti3SiC2", "space_group": "P6_3/mmc", "property": "the elastic constants, and the bulk, shear and Young's moduli, in a hybrid", "method": {"name": "small strains in a hybrid, starting from the crystal as relaxed in PBE0", "program": "dft", "run_in": "PBE0", "as_run": ["The DFT code strained the relaxed crystal in PBE0. Its stresses are corrected for a coarse k-mesh by runs of r²SCAN. r²SCAN has next to no gap there, so that correction is rough. With unscreened exchange a metal's shear constants may be further off."], "in_general": "The crystal is strained slightly along each independent direction, in the hybrid that relaxed it and its own magnetic order. Each cell's atoms are relaxed on a coarse k-mesh, and r²SCAN's change of stress on a fine one corrects for that, except in a magnetic or correlated insulator, or where a strain nearly closes r²SCAN's gap. The moduli are Hill's means at 0 K. The DFT code relaxes the crystal and each strained cell's atoms, and gives the stresses. Our own scripts combine them and fit the constants."}, "caution": "Some of these results are doubtful; see the notes after them.", "structure": {"cell": {"a": 3.047, "c": 17.575}, "sites": [["Ti", "2a", 0, 0, 0], ["Ti", "4f", "1/3", "2/3", 0.1352], ["Si", "2b", 0, 0, 0.25], ["C", "4f", "1/3", "2/3", 0.5724]], "relaxed_in": "PBE0", "starting_structure": "a measured one from the Crystallography Open Database"}, "values": {"bulk_modulus_in_GPa": 208, "shear_modulus_in_GPa": 162, "Young's_modulus_in_GPa": 385}, "notes_on_the_results": {"notes": ["The DFT code strained the relaxed crystal in PBE0. Its stresses are corrected for a coarse k-mesh by runs of r²SCAN. r²SCAN has next to no gap there, so that correction is rough. With unscreened exchange a metal's shear constants may be further off.", "Elastic constants in GPa (atoms relaxed under strains of about 2%, x along a and y in the plane of a and b): C₁₁ = 414, C₁₂ = 96.1, C₁₃ = 113, C₃₃ = 402, C₄₄ = 174.", "A polycrystal, by Hill's mean: bulk modulus 208 GPa, shear modulus 162 GPa, Young's modulus 385 GPa, Poisson's ratio 0.19.", "With 162 k-points on the coarse mesh in place of 128, the bulk and shear moduli are 208 and 167 GPa, and single strains' stiffnesses move by up to 6%.", "Held at the hybrid's lattice and not its own, and with its atoms relaxed, r²SCAN gives a bulk modulus of 210 GPa and a shear modulus of 156 GPa."], "on_the_method": {"caveats": ["With 162 k-points on the coarse mesh in place of 128, the bulk and shear moduli are 208 and 167 GPa, and single strains' stiffnesses move by up to 6%."]}}, "run_times": {"this_calculation": ["r²SCAN relaxation in a fixed cell for the elastic constants, 5 runs (12 atoms, 1,444 k-points): from 23 s (4 steps) to 62 s (5 steps) on 16 vCPUs, summing to 3.5 min.", "PBE0 relaxation in a fixed cell for the elastic constants, 4 runs (12 atoms, 128 k-points): from 73 s (4 steps) to 4.3 min (5 steps) on 16 vCPUs, summing to 10 min.", "r²SCAN single point for the elastic constants, 10 runs (12 atoms): from 5 s (128 k-points) to 20 s (1,444 k-points) on 4 vCPUs, summing to 1.8 min.", "r²SCAN single point for the elastic constants, 2 runs (12 atoms, 1,444 k-points): 11 to 12 s each on 16 vCPUs (AMD EPYC).", "PBE0 single point for the elastic constants, 4 runs (12 atoms, 162 k-points): 31 s to 1.8 min each on 16 vCPUs (AMD EPYC), summing to 4.6 min.", "Together these used 5.1 vCPU-hours."]}}